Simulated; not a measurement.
{"formula": "K2MgSi3O8", "space_group": "P1", "property": "band gap", "method": {"name": "HSE06, without phonons or spin–orbit coupling, but for the values that name the coupling", "program": "dft"}, "notes": ["HSE06's band edges were sought on its k-mesh, at points where the ground state's bands lie at or near their edges, and where its own levels pointed to a narrower gap. So a place that symmetry doesn't fix is usually taken from those bands, and is only rough.", "Coordinates of k are in the reciprocal axes of the conventional cell."], "values": {"band_gap_eV": 6.23, "gap_type": "indirect", "valence_top_at": "near k = (−0.29, 0.12, 0.25)", "conduction_bottom_at": "Γ", "least_direct_gap_eV": 6.32, "least_direct_gap_at": "Γ", "band_gap_with_spin_orbit_eV": 6.23}, "structure": {"cell": {"a": 5.195, "b": 6.735, "c": 6.797, "alpha": 85.01, "beta": 68.2, "gamma": 67.42}, "sites": [["K", "1a", 0, 0, 0], ["K", "1a", 0.4454, 0.6099, 0.3924], ["Mg", "1a", 0.1604, 0.1864, 0.4263], ["Si", "1a", 0.3385, 0.3974, 0.9544], ["Si", "1a", 0.6638, 0.0176, 0.6033], ["Si", "1a", 0.8059, 0.5954, 0.8052], ["O", "1a", 0.3719, 0.26, 0.1497], ["O", "1a", 0.4071, 0.9758, 0.5609], ["O", "1a", 0.4691, 0.5902, 0.9365], ["O", "1a", 0.5277, 0.2569, 0.7293], ["O", "1a", 0.7636, 0.848, 0.7797], ["O", "1a", 0.9461, 0.0145, 0.399], ["O", "1a", 0.9731, 0.4627, 0.5843], ["O", "1a", 0.9856, 0.5149, 0.973]], "relaxed_in": "r²SCAN", "starting_structure": "a guess, made by putting other elements into another crystal's structure, and relaxing or resizing it with learned potentials"}, "ground_state": {"method": "r²SCAN", "program": "dft", "energy_above_hull_meV_per_atom": 0, "band_gap_eV": 5.14, "magnetic_order": "none"}, "notes_on_the_results": {"notes": ["Spin–orbit coupling doesn't change the gap in r²SCAN on this structure, and so is taken not to change HSE06's."], "on_the_method": {"known_error": "In our tests on 19 crystals other than halides to which it gave over 6 eV, HSE06 missed the measured gap, mostly an edge of absorption, by 0.65 eV on average, and was usually too narrow."}}, "run_times": {"this_property": ["HSE06 single point with band energies (14 atoms, 36 k-points, bands at 7 k-points): 28 s on 16 vCPUs (AMD EPYC).", "r²SCAN+SOC single point with band energies (14 atoms, 60 k-points, with a search for the band edges over many further k-points): 44 s on 16 vCPUs (Intel Xeon).", "Together these used 19 vCPU-minutes.", "Of these, the runs added for a study of the band edges with spin–orbit coupling (methods run: r²SCAN+SOC) used 12 vCPU-minutes.", "A calculation may also rest on runs that weren't added for it."]}}